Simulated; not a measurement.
{"formula": "LaBO3", "space_group": "P2_1/m", "property": "point defect", "of": {"defect": "interstitial H"}, "method": {"name": "DD-RSH-CAM supercell at one k-point, with the atoms held where r²SCAN left them after a search in PBEsol, and corrected for its size", "program": "VASP 6.6.1, with our DFT code for the band gap and the permittivities, and pydefect 0.10.1 for the correction", "known_error": "Hydrogen's levels were 0.13 eV from measured ones on average in eight semiconductors, though in wide gaps it came out deep where a shallow state is also seen."}, "notes": ["Charges from +1 to −1 were calculated, in a supercell of 60 atoms whose images lie 10.0 Å apart. There, at one mean-value k-point, away from Γ, VASP relaxed twelve defect structures with PBEsol, and then, with r²SCAN, the best at each charge that the defect held. A relaxation stops, often at its first step in the second functional, once it is predicted to gain under 4 meV more in the first or 8 meV in the second, and that gain is counted. One that runs out of steps may have up to 50 meV left. The size correction (after Kumagai and Oba) uses a static permittivity of 11.9 to 17.5 by axis.", "Only its likeliest places were calculated, so a lower one may have been missed. Only the nearest neighbours are listed, so longer bonds may be left out.", "In our tests on nine oxides of Zn, Cd or main-group metals, DD-RSH-CAM's gap was always wider than the measured one, by 0.7 eV on average. So this gap may be too wide, and levels may lie nearer one edge or both than is given.", "The remaining notes are on the crystal's structure and ground state.", "A real form can lie above another if it is made at high pressure or temperature. DFT can also misrank two forms, as r²SCAN puts rutile above anatase, and hcp Co above bcc.", "The gap in r²SCAN is typically 20 to 30% too narrow, by our tests."], "caution": "Some of these results are doubtful; see the notes after them.", "structure": {"cell": {"a": 4.188, "b": 5.09, "c": 6.339, "beta": 107.87}, "sites": [["La", "2e", 0.12, 0.25, 0.2756], ["B", "2e", 0.4974, 0.25, 0.753], ["O", "2e", 0.8264, 0.25, 0.8836], ["O", "4f", 0.3421, 0.0173, 0.6721]], "relaxed_in": "r²SCAN", "starting_structure": "a measured one from the Crystallography Open Database"}, "values": {"host_band_gap_eV": 8.12, "stable_charges": [1, -1], "transition_levels": [{"charges": "+1/-1", "above_valence_band_eV": 4.74, "below_conduction_band_eV": 3.38}]}, "ground_state": {"method": "r²SCAN", "program": "our DFT code", "energy_above_hull_meV_per_atom": 16, "magnetic_order": "none"}, "notes_on_the_results": {"notes": ["VASP then ran DD-RSH-CAM on three of the defect's structures and on the perfect cell, with the atoms held. Those are the states that were stable in r²SCAN or might become so, and the hybrid hasn't tested any other charge. The valence-band top is the perfect cell's highest level, moved by r²SCAN's step from its k-point to the true top, and the gap of 8.1 eV is DD-RSH-CAM's by our DFT code. DD-RSH-CAM's share of exact exchange falls from 100% at short range to 29% at long range, which is the inverse of the crystal's electronic permittivity, and is half way between at 0.3 Å.", "As the Fermi level rises through the gap, the defect's charge goes from +1 to −1. (+1/−1) lies 4.74 eV above the valence-band top and 3.38 eV below the conduction-band bottom. It takes more than one electron at once (negative U), and there the charge 0 lies 1.81 eV higher.", "Counting from the valence-band top, the study from r²SCAN's energies, in HSE06's gap of 6.3 eV, has (+1/−1) at 3.24 eV. That puts (+1/−1) 3.02 eV below HSE06's conduction-band bottom.", "At a charge of +1, it has 1 O at 1.02 Å, and one O atom has moved 0.9 Å towards it. At a charge of −1, it has 1 B at 1.26 Å.", "Much of the conduction-band bottom lies on La, whose 4f levels r²SCAN misplaces, so the defect's levels are less sure than usual.", "The remaining notes are on the crystal's structure and ground state.", "The crystal lies 16 meV per atom above another structure of this formula, a measured one (COD 2208746) in space group Pnma."]}, "run_times": {"this_property": ["Our DFT code, r²SCAN DFPT permittivity and Born charges with their ground state (10 atoms, 72 k-points, further k-points of its own for the field's response): 8 s on 16 vCPUs (AMD EPYC).", "Our DFT code, RPA@r²SCAN dielectric matrix at one q-point with its ground state (10 atoms, 4 k-points, 1,154 empty bands, 150 eV screening cutoff): 13 s on 16 vCPUs (AMD EPYC).", "Our DFT code, DD-RSH-CAM single point (10 atoms, 40 k-points): 24 s on 16 vCPUs (Intel Xeon Platinum 8488C).", "Our DFT code, DD-RSH-CAM's screened stand-in single point with band energies (10 atoms, 40 k-points, bands at 3 k-points): 37 s on 16 vCPUs (AMD EPYC).", "Our DFT code, r²SCAN single point (10 atoms, 72 k-points): 7 s on 4 vCPUs (AMD EPYC).", "Our DFT code, HSE06 single point with band energies (10 atoms, 40 k-points, bands at 3 k-points): 35 s on 16 vCPUs (AMD EPYC).", "Our DFT code, r²SCAN single point with band energies (10 atoms, 144 k-points, bands at 4 k-points): 9 s on 4 vCPUs (AMD EPYC).", "Our DFT code, r²SCAN DFPT Γ-point phonons, permittivity and Born charges with their ground state (10 atoms, 72 k-points, further k-points of its own for the field's response): 13 s on 16 vCPUs (AMD EPYC).", "pydefect, finite-size charge corrections, 14 runs: 2 to 3 s each on 4 vCPUs, summing to 40 s.", "Its runs, timed or not, include those on the perfect crystal, and the semilocal search for the defect's structures."]}}